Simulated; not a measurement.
{"formula": "Sc4Cd3Al", "space_group": "P4/mmm", "property": "relaxed structure and formation energy", "method": {"name": "r²SCAN", "program": "dft", "known_error": "On alloys and other crystals with few anions or none in our tests, it missed measured formation enthalpies by 0.05 eV per atom and volumes by 1.5% on average. Its competing phases and elements may have used any of our builds. Put on one zero, their energies agreed within 0.13 meV per atom in nine of ten, but about one magnetic run in fifty ended in another state."}, "notes": ["A learned potential took the relaxation's first steps, and DFT finished it. No distortion of lower symmetry was looked for, except any that an order of spins or orbitals brings, so the crystal may be unstable against one.", "The hull is built from a list of measured and predicted phases of these elements, in the same method. Most of those were relaxed by a learned potential and then loosely by DFT, which in a few left the potential's cell as it was.", "In our tests the cohesive energies of 22 transition metals missed by 0.4 eV per atom on average, and a compound carries its elements' errors in proportion.", "The states at the Fermi level are averaged over about 0.1 eV.", "A label such as Sc1 counts that element's sites, in the structure's order.", "The formation energy is relative to hcp Sc (ferromagnetic in r²SCAN, unlike the real metal; the moments lower that metal by about 40 meV per Sc atom), hcp Cd and fcc Al.", "Our list of phases has no other structure of this formula, so none was compared."], "structure": {"cell": {"a": 3.474, "c": 14.047}, "sites": [["Sc", "2g", 0, 0, 0.1283], ["Sc", "2g", 0, 0, 0.3822], ["Cd", "1c", 0.5, 0.5, 0], ["Cd", "2h", 0.5, 0.5, 0.2562], ["Al", "1d", 0.5, 0.5, 0.5]], "relaxed_in": "r²SCAN", "before_relaxation": {"source": "a calculated one from the Alexandria database", "space_group": "P4/mmm", "cell": {"a": 3.472, "c": 14.234}, "sites": [["Sc", "2g", 0, 0, 0.1289], ["Sc", "2g", 0, 0, 0.3836], ["Cd", "1c", 0.5, 0.5, 0], ["Cd", "2h", 0.5, 0.5, 0.2564], ["Al", "1d", 0.5, 0.5, 0.5]]}}, "values": {"formation_energy_eV_per_atom": -0.359, "energy_above_hull_meV_per_atom": 4, "cohesive_energy_eV_per_atom": 3.22, "band_gap_eV": 0.0, "states_at_fermi_level_per_eV_per_atom": 0.76, "unenhanced_sommerfeld_coefficient_mJ_per_K2_per_mol_of_atoms": 1.79, "density_g_per_cm3": 5.33, "volume_Å3_per_atom": 21.2, "magnetic_order": "none", "dimensions_of_bonding": 3, "is_polar": false, "nearest_neighbours_Å": {"Sc–Al": 2.96, "Sc–Cd": 3.03}, "neighbours": {"Sc1": "8 Cd (4 at 3.04 and 4 at 3.05 Å) and 6 Sc (4 at 3.47, 1 at 3.57 and 1 at 3.60 Å)", "Sc2": "4 Al at 2.96 Å, 4 Cd at 3.03 Å and 6 Sc (1 at 3.31, 4 at 3.47 and 1 at 3.57 Å)", "Cd1": "8 Sc at 3.05 Å and 4 Cd at 3.47 Å", "Cd2": "8 Sc (4 at 3.03 and 4 at 3.04 Å), 1 Al at 3.42 Å and 4 Cd at 3.47 Å", "Al": "8 Sc at 2.96 Å and 2 Cd at 3.42 Å"}, "shortest_distances_of_other_pairs_Å": {"Al–Al": 3.47}, "lowest_mixture_of_other_formulas": [{"formula": "ScCd", "space_group": "Pm-3m", "share_of_atoms": 0.75, "formation_energy_eV_per_atom": -0.325, "structure_is_from": "the Materials Project"}, {"formula": "ScAl", "space_group": "Pbam", "share_of_atoms": 0.25, "formation_energy_eV_per_atom": -0.479, "structure_is_from": "OQMD"}], "energy_above_that_mixture_meV_per_atom": 4}, "notes_on_the_results": {"notes": ["The relaxed crystal is itself among the listed phases, one from Alexandria.", "No lower state came from starting with parallel or opposed spins."]}, "run_times": {"relaxation_and_ground_state": ["The learned potential PET-MAD, first guess at the structure, which DFT may not use (8 atoms): 9 s on 4 vCPUs (AMD EPYC).", "r²SCAN single point, 12 runs: from 8 s (8 atoms, 196 k-points, light settings) to 35 s (16 atoms, 98 k-points, spin-polarised, light settings) on 4 vCPUs (Intel Xeon), summing to 3.9 min.", "r²SCAN single point (16 atoms, 128 k-points, spin-polarised, light settings): 21 s on 16 vCPUs (Intel Xeon).", "r²SCAN relaxation (8 atoms, 256 k-points, 5 steps): 24 s on 4 vCPUs (Intel Xeon).", "r²SCAN single point with band energies (8 atoms, 256 k-points, bands at 141 k-points): 20 s on 4 vCPUs (Intel Xeon).", "Together these used 25 vCPU-minutes."]}}